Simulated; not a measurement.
{"formula": "Sr4BiAs2", "space_group": "I-42d", "property": "orbital make-up of the electronic states", "method": {"name": "r²SCAN+rVV10, with Löwdin's projections of the states", "program": "our DFT code", "known_error": "In our tests on 61 crystals, our DFT code and VASP agreed within 0.05 eV on a centre and 1 point on a share nine times in ten, but another choice of orbitals often changes a share by 10 to 60% of itself, and typically moves a centre by 0.1 eV, or by 0.3 for an early metal's d and 0.7 for a metal's p."}, "notes": ["Our DFT code projects the states on free atoms' orbitals, made orthogonal by Löwdin's method, and our own script averages over energy, so counts and shares are approximate.", "A shell's centre is the mean energy of the middle 80% of its filled states, over all its element's atoms, and its marks are the means around their 10% and 90% points. Its count includes its share of the bonds, so a formally empty shell has one too.", "Energies are from the Fermi level, and states are counted down to −17 eV. A shell may have gaps between its marks, so its centre is a mean and needn't be a level. Weight in a distant band can pull a mark far out, and the centre too.", "Densities of states are of both spins, and are converged to about 5%, except beside narrow peaks and in dips. Those at the Fermi level are averaged over about 0.1 eV, so beside a steep edge they take in its tail.", "The rest of the states lies in shells that aren't named, such as most elements' outer s, or in no orbital, as between the atoms. Most metals' empty p shells aren't projected on, so their neighbours' counts and shares take in part of that weight.", "The empty d shell of Sr is projected on for the shares, and not for the counts.", "The d shell of Sr is wide enough to take in part of the neighbours' states, so its weight at the Fermi level can be too high.", "These states are calculated without spin–orbit coupling, which would split Bi 6p."], "caution": "The crystal's structure or ground state is in some doubt; see the notes after the results.", "values": {"filled_shells": {"Bi 6s": {"electrons_per_atom": 1.8, "centre_eV": -9.72, "lower_mark_eV": -9.9, "upper_mark_eV": -9.4}, "Bi 6p": {"electrons_per_atom": 4.7, "centre_eV": -0.99, "lower_mark_eV": -2.1, "upper_mark_eV": -0.2}, "As 4s": {"electrons_per_atom": 1.8, "centre_eV": -9.13, "lower_mark_eV": -9.2, "upper_mark_eV": -9.0}, "As 4p": {"electrons_per_atom": 4.8, "centre_eV": -1.0, "lower_mark_eV": -2.1, "upper_mark_eV": -0.3}}, "states_at_the_fermi_level_per_eV_per_atom": 0.81, "mean_states_per_eV_per_atom_in_ranges_from_the_fermi_level": {"−1.5 to 0 eV": 1.15, "−0.3 to 0 eV": 0.95, "0 to 0.3 eV": 0.43, "0 to 1.5 eV": 0.098}, "shares_at_the_fermi_level_percent": {"As 4p": 42, "Bi 6p": 33, "Sr 4d": 22, "the rest": 3}, "states_at_the_fermi_level_per_eV_per_atom_of_its_element": {"Sr 4d": 0.32, "Bi 6s": 0.007, "Bi 6p": 1.86, "As 4s": 0.008, "As 4p": 1.19}}, "structure": {"cell": {"a": 9.688, "c": 9.58}, "sites": [["Sr", "16e", 0.0731, 0.1732, 0.3134], ["Bi", "4a", 0, 0, 0], ["As", "8d", 0.3734, 0.25, 0.125]], "relaxed_in": "r²SCAN+rVV10", "starting_structure": "a calculated one from the Alexandria database"}, "ground_state": {"method": "r²SCAN+rVV10", "program": "our DFT code", "energy_above_hull_meV_per_atom": 62, "magnetic_order": "none"}, "notes_on_the_results": {"notes": ["Within 1.5 eV of the Fermi level the density of states, per eV and atom and averaged over about 0.1 eV, is highest (1.65) at −1.05 eV. It stays above half of that from −1.23 to −0.18 eV. Within 1.5 eV of the Fermi level it is lowest (0.000) at +1.40 eV.", "The remaining notes are on the crystal's structure and ground state.", "Spin–orbit coupling takes the ground state's density of states at the Fermi level from 0.81 to 0.60 per eV per atom. So large a change may come from a sharp peak, and is then unreliable."]}, "run_times": {"this_property": ["Our DFT code, r²SCAN+rVV10 single point with density of states, 2 runs (14 atoms, 5×5×5 k-mesh, 10×10×10 k-mesh for the density of states): 72 to 77 s each on 16 vCPUs (AMD EPYC).", "Of these, the runs added for the analysis of the shells (methods run: r²SCAN+rVV10) used 21 vCPU-minutes.", "Of these, the runs added for the analysis of the Fermi level (methods run: r²SCAN+rVV10) used 19 vCPU-minutes.", "A calculation may also rest on runs that weren't added for it."]}}